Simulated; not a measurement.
{"formula": "Cs2KIF8", "space_group": "I-4m2", "property": "band gap", "method": {"name": "HSE06, without phonons or spin–orbit coupling, but for the values that name the coupling", "program": "dft"}, "notes": ["HSE06's band edges were sought on its k-mesh, at points where the ground state's bands lie at or near their edges, and where its own levels pointed to a narrower gap. So a place that symmetry doesn't fix is usually taken from those bands, and is only rough.", "The change that spin–orbit coupling makes to the gap is from HSE06 made self-consistent with it.", "Coordinates of k are in the reciprocal axes of the conventional cell."], "values": {"band_gap_eV": 5.55, "gap_type": "indirect, but nearly direct", "valence_top_at": "near k = (0.33, 0, 1)", "conduction_bottom_at": "zone-boundary point k = (0.5, 0, 0.5)", "least_direct_gap_eV": 5.57, "least_direct_gap_at": "zone-boundary point k = (0.5, 0, 0.5)", "band_gap_with_spin_orbit_eV": 4.94, "gap_type_with_spin_orbit": "direct, or nearly so", "least_direct_gap_with_spin_orbit_eV": 4.94}, "structure": {"cell": {"a": 6.407, "c": 11.744}, "sites": [["Cs", "2a", 0, 0, 0], ["Cs", "2c", 0, 0.5, 0.25], ["K", "2b", 0, 0, 0.5], ["I", "2d", 0, 0.5, 0.75], ["F", "16j", 0.1883, 0.304, 0.6453]], "relaxed_in": "r²SCAN", "starting_structure": "a calculated one from the Alexandria database"}, "ground_state": {"method": "r²SCAN", "program": "dft", "energy_above_hull_meV_per_atom": 65, "band_gap_eV": 4.67, "band_gap_with_spin_orbit_eV": 4.09, "magnetic_order": "none"}, "notes_on_the_results": {"on_the_method": {"known_error": "In our tests on ten ionic halides to which it gave 4 to 6 eV, HSE06 was 1.1 to 2.6 eV narrower than the measured band gap."}}, "run_times": {"this_property": ["HSE06 single point with band energies, 2 runs (12 atoms): 8 s (3×3×3 k-mesh, bands at 7 k-points) and 9 s (16 k-points, bands at 3 k-points) on 16 vCPUs.", "HSE06+SOC single point with band energies (12 atoms, 16 k-points, bands at 3 k-points): 39 s on 16 vCPUs (AMD EPYC).", "Together these used 15 vCPU-minutes."]}}